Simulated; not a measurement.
{"formula": "C7H11N3O3", "space_group": "P-1", "property": "band gap", "method": {"name": "HSE06, without phonons or spin–orbit coupling, but for the values that name the coupling", "program": "dft", "known_error": ""}, "notes": ["Coordinates of k are in the reciprocal axes of the conventional cell."], "values": {"band_gap_eV": 3.64, "gap_type": "direct", "valence_top_at": "Γ", "conduction_bottom_at": "Γ", "least_direct_gap_eV": 3.64, "band_gap_with_spin_orbit_eV": 3.64}, "structure": {"cell": {"a": 6.329, "b": 6.484, "c": 11.215, "alpha": 83.12, "beta": 78.59, "gamma": 67.88}, "sites": [["C", "2i", 0.0268, 0.2519, 0.1311], ["C", "2i", 0.1786, 0.0133, 0.6307], ["C", "2i", 0.2288, 0.7109, 0.8199], ["C", "2i", 0.2523, 0.7992, 0.6898], ["C", "2i", 0.2615, 0.9811, 0.5037], ["C", "2i", 0.3223, 0.8278, 0.8966], ["C", "2i", 0.3699, 0.4603, 0.8271], ["H", "2i", 0.0426, 0.3058, 0.0348], ["H", "2i", 0.0855, 0.351, 0.1796], ["H", "2i", 0.137, 0.0771, 0.1396], ["H", "2i", 0.1508, 0.2785, 0.4445], ["H", "2i", 0.2275, 1.0068, 0.8957], ["H", "2i", 0.3099, 0.3662, 0.7758], ["H", "2i", 0.3029, 0.7616, 0.9907], ["H", "2i", 0.3492, 0.3998, 0.9221], ["H", "2i", 0.4479, 0.4952, 0.6046], ["H", "2i", 0.4458, 0.5758, 0.2048], ["H", "2i", 0.5053, 0.7962, 0.8631], ["O", "2i", 0.0178, 0.3855, 0.6039], ["O", "2i", 0.0408, 0.7621, 0.2139], ["O", "2i", 0.2358, 0.1309, 0.4115], ["N", "2i", 0.0452, 0.2198, 0.6777], ["N", "2i", 0.3656, 0.665, 0.5992], ["N", "2i", 0.3746, 0.7675, 0.485]], "relaxed_in": "r²SCAN+rVV10", "starting_structure": "a measured one from the Crystallography Open Database"}, "ground_state": {"method": "r²SCAN+rVV10", "program": "dft", "energy_above_hull_meV_per_atom": 325, "band_gap_eV": 2.7, "magnetic_order": "none"}, "notes_on_the_results": {"notes": ["The valence bands are as high at the zone-boundary point k = (0, 0, 0.5), to within 0.01 eV.", "Spin–orbit coupling doesn't change the gap in r²SCAN on this structure, and so is taken not to change HSE06's.", "The remaining notes are on the crystal's structure and ground state.", "Its volume ends 5% smaller than in the measured structure from which it began. The calculation leaves out thermal and zero-point expansion."]}, "run_times": {"this_property": ["HSE06 single point with band energies (48 atoms, 24 k-points, bands at 4 k-points): 31 s on 16 vCPUs (Intel Xeon).", "r²SCAN single point, 2 runs (48 atoms): 10 s (24 k-points) and 22 s (108 k-points) on 16 vCPUs (Intel Xeon).", "r²SCAN single point with band energies, 2 runs (48 atoms, 24 k-points): 4 s (bands at 16 k-points) and 12 s (bands at 108 k-points) on 16 vCPUs (AMD EPYC).", "r²SCAN+SOC single point with band energies (48 atoms, 24 k-points, with a search for the band edges over many further k-points): 21 s on 16 vCPUs (Intel Xeon).", "Together these used 27 vCPU-minutes.", "Of these, the runs added for a study of the band edges with spin–orbit coupling (methods run: r²SCAN, r²SCAN+SOC) used 18 vCPU-minutes.", "A calculation may also rest on runs that weren't added for it."]}}